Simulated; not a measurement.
{"formula": "Ru2Si3", "space_group": "P-4c2", "property": "Bader charges", "method": {"name": "r²SCAN, with Bader's analysis of the density", "program": "our DFT code", "known_error": "In our tests on over 100 crystals, our DFT code's and VASP's mean charges of an element differed by 0.01 e in the median, and by about 0.3 e at most, in perchlorates, where our DFT code's match a calculation with all the electrons."}, "notes": ["Sites are numbered by element in the order of the structure's list, and are given only where an element's atoms differ by 0.05 e or more.", "A Bader charge is not an oxidation state: in a salt it's usually smaller, and in an alloy it also counts how the atoms share the space.", "Our own script averages the atoms' charges, and gives any maximum of the density on a bond between two like atoms of a non-metal or metalloid to those atoms.", "The remaining notes are on the crystal's structure and ground state.", "A real form can lie above another if it is made at high pressure or temperature. DFT can also misrank two forms, as r²SCAN puts rutile above anatase, and hcp Co above bcc.", "In an intermetallic compound, boride, carbide or silicide of a transition metal, the gap in r²SCAN can be too wide as well as too narrow."], "structure": {"cell": {"a": 5.568, "c": 8.861}, "sites": [["Ru", "2a", 0, 0, 0.25], ["Ru", "2d", 0.5, 0.5, 0], ["Ru", "4i", 0, 0.5, 0.1275], ["Si", "4e", 0.3286, 0.3286, 0.25], ["Si", "8j", 0.1443, 0.2963, 0.907]], "relaxed_in": "r²SCAN", "starting_structure": "a calculated one from the Materials Project"}, "values": {"mean_charges_e": {"Ru": -0.99, "Si": 0.66}, "charges_of_unlike_sites_e": {"Ru1": -1.09, "Ru2": -0.86, "Ru3": -0.99, "Si1": 0.59, "Si2": 0.69}, "mean_basin_volumes_Å3": {"Ru": 16.9, "Si": 11.6}}, "ground_state": {"method": "r²SCAN", "program": "our DFT code", "energy_above_hull_meV_per_atom": 27, "magnetic_order": "none"}, "notes_on_the_results": {"notes": ["The remaining notes are on the crystal's structure and ground state.", "The crystal lies 27 meV per atom above another structure of this formula, one from the Materials Project in space group Pbcn."]}, "run_times": {"this_property": ["Our DFT code, r²SCAN single point with Bader charges (20 atoms, 150 k-points): 86 s on 4 vCPUs (AMD EPYC)."]}}